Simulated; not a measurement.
{"formula": "BaCuScSe3", "space_group": "Cmcm", "property": "orbital make-up of the electronic states", "method": {"name": "r²SCAN, with Löwdin's projections of the states", "program": "our DFT code", "known_error": "In our tests on 61 crystals, our DFT code and VASP agreed within 0.05 eV on a centre and 1 point on a share nine times in ten, but another choice of orbitals often changes a share by 10 to 60% of itself, and typically moves a centre by 0.1 eV, or by 0.3 for an early metal's d and 0.7 for a metal's p."}, "notes": ["Our DFT code projects the states on free atoms' orbitals, made orthogonal by Löwdin's method, and our own script averages over energy, so counts and shares are approximate.", "A shell's centre is the mean energy of the middle 80% of its filled states, over all its element's atoms, and its marks are the means around their 10% and 90% points. Its count includes its share of the bonds, so a formally empty shell has one too.", "Energies are from the valence-band top, and states are counted down to −12 eV, or −17 for Ba 5p, Sc 3d and Se 4p. A shell may have gaps between its marks, so its centre is a mean and needn't be a level. Weight in a distant band can pull a mark far out, and the centre too.", "The shares of the highest filled and the lowest empty state are means over any states that are degenerate with them. Those within 0.3 eV can differ, since a flatter band nearby can outweigh that state.", "The rest of the states lies in shells that aren't named, such as most elements' outer s, or in no orbital, as between the atoms. Most metals' empty p shells aren't projected on, so their neighbours' counts and shares take in part of that weight.", "The empty d shell of Ba is projected on for the shares, and not for the counts.", "The d shells of Ba and Sc are wide enough to take in part of the neighbours' states, so their weight in the filled states can be too high.", "These states are calculated without spin–orbit coupling, which would split Ba 5p and Se 4p.", "The remaining notes are on the crystal's structure and ground state.", "r²SCAN puts Cu's and Ag's filled d levels too high, so such a compound's gap is typically 0.6 to 1.1 eV too narrow, and can close."], "structure": {"cell": {"a": 4.061, "b": 13.928, "c": 10.247}, "sites": [["Ba", "4c", 0, 0.2525, 0.25], ["Cu", "4c", 0, 0.5329, 0.25], ["Sc", "4a", 0, 0, 0], ["Se", "4c", 0, 0.9345, 0.25], ["Se", "8f", 0, 0.3709, 0.5532]], "relaxed_in": "r²SCAN", "starting_structure": "a calculated one from the Open Quantum Materials Database"}, "values": {"filled_shells": {"Ba 5p": {"electrons_per_atom": 6.0, "centre_eV": -13.35, "lower_mark_eV": -14.1, "upper_mark_eV": -12.5}, "Cu 3d": {"electrons_per_atom": 9.7, "centre_eV": -2.11, "lower_mark_eV": -3.6, "upper_mark_eV": -0.8}, "Sc 3d": {"electrons_per_atom": 1.7, "centre_eV": null, "lower_mark_eV": null, "upper_mark_eV": -1.1}, "Se 4p": {"electrons_per_atom": 5.0, "centre_eV": -3.0, "lower_mark_eV": -4.7, "upper_mark_eV": -1.0}}, "shares_within_0.3_eV_of_the_valence_band_top_percent": {"Se 4p": 60, "Cu 3d": 34, "Sc 3d": 2, "Ba 5d": 2, "the rest": 2}, "shares_within_0.3_eV_of_the_conduction_band_bottom_percent": {"Sc 3d": 60, "Ba 5d": 25, "Se 4p": 6, "Cu 3d": 3, "the rest": 6}, "shares_of_the_highest_filled_state_percent": {"Se 4p": 66, "Cu 3d": 32, "Ba 5d": 1, "the rest": 1}, "shares_of_the_lowest_empty_state_percent": {"Sc 3d": 54, "Ba 5d": 30, "Cu 3d": 5, "Se 4p": 4, "the rest": 7}}, "ground_state": {"method": "r²SCAN", "program": "our DFT code", "energy_above_hull_meV_per_atom": 0, "magnetic_order": "none"}, "notes_on_the_results": {"notes": ["Part of Sc 3d lies far down, among the s bands, which pull its lower mark down to −8.6 eV, and can pull its centre too, which comes out at −2.92 eV, so neither is given as a value.", "The highest energy at which Ba 5p holds most of the states is −13.04 eV, with no empty range between that and the next filled states.", "The remaining notes are on the crystal's structure and ground state.", "The crystal's relaxation began in space group Pnma with 24 atoms in the primitive cell, and ended within 0.03 Å of the higher symmetry of space group Cmcm."]}, "run_times": {"this_property": ["Our DFT code, r²SCAN single point with density of states, 2 runs (12 atoms, 192 k-points, 1,176-point k-mesh for the density of states): 31 s to 1.7 min each on 16 vCPUs.", "Of these, the runs added for the analysis of the shells (methods run: r²SCAN) used 27 vCPU-minutes.", "Of these, the runs added for the analysis of the band edges (methods run: r²SCAN) used 8.3 vCPU-minutes.", "A calculation may also rest on runs that weren't added for it."]}}